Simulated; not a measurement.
{"step": "RhCl(PF3)2* → Rh(PF3)2* + Cl*", "covered_by": "Al*, 18 in the cell, or 11.4 a nm²", "face": "Rh(111)", "about": "Part of a network of reactions for the thermal atomic layer deposition of Rh on itself. The slab was cut from the crystal at rev-vdW-DF2's lattice (a = 3.811 Å), and is 6.6 Å thick, with its lowest 50% of atoms held. In rev-vdW-DF2's tests of this slab with Cl, CO and an adatom, a finer k-mesh than the energies' moved an energy of adsorption by up to 0.01 eV (0.6%), a wider cell (where the site was the same) by 0.04 eV (2.1%), and more held layers by 0.06 eV (3.0%), where the percentages are of those energies' mean size. The clean slab has no moment in rev-vdW-DF2, but r²SCAN+rVV10 has a magnetic state that is 3 meV an atom lower, which isn't used.", "method": "Plane-wave PAW DFT in our DFT code. rev-vdW-DF2 made the structures and vibrations, from starts that learned potentials proposed, and r²SCAN+rVV10, optB88-vdW and RPBE are single points on those structures. optB88-vdW is close kin to rev-vdW-DF2, so their agreement shows little. RPBE has no dispersion, so it binds large fragments too weakly, to the slab and to each other. A star marks what is adsorbed. Energies are electronic, with no zero-point energy unless they say so. PET-MAD ran with D3 dispersion. The slab is Rh100, with its lowest 50 atoms held, in a cell of 1.57 nm² by 27.5 Å, with a dipole correction. Its k-mesh is 2×2 shifted for structures and 3×3 for energies, which are extrapolated from a Gaussian smearing of 0.2 eV. Each energy had a search for lower electronic states. rev-vdW-DF2's also tested for a magnet, and the other methods have spin only where it found one. In a bond or a structure the slab's atoms are marked (s) and the layer's (l), and z is from the slab's highest atom under the layer alone. Atoms count as bonded within 1.22 times the sum of their covalent radii plus 0.1 Å, and hollows of different stacking aren't told apart. Wavenumbers are with the slab held still, so by the reduced mass the stretch of a bond to one of its atoms is too low, by up to about half where that atom is much the lighter. The layer is held still too, so the stretch of a heavy atom's bond to one of its light atoms can be several times too low. The layer serves as the surface. Its atoms stay near their places in the lowest arrangement found in which all touch the slab, and none of the slab's moves by over about 1.8 Å. Each energy is taken against that layer alone. Whatever the equation names is added to the whole layer. Whether such a layer would form, or last at a process's temperature, isn't tested here. Each reactant and product is at its lowest found, in a cell of its own with the whole layer.", "the_layer_alone_in_rev-vdW-DF2": {"copies_by_their_bonds": {"Al to 3 Rh": 18}, "contacts_of_bonding_length_between_copies": {"Al–Al": 33}}, "search": "The learned potential PET-MAD began 18 scans and 40 guesses with the bonds half made, and refined the lowest. DFT tried 3 of its lowest paths, and a lower one may exist. Moves between sites are taken to be faster than the step.", "known_errors": ["Against 15 barriers of small molecules on Ru, Rh, Ir and NiAl, derived from measurements (three are those of functionals that match molecular beams, one of them RPBE), the mean absolute error was 0.41 eV (46% of the mean size) in rev-vdW-DF2, 0.50 (55%) in r²SCAN+rVV10, 0.35 (39%) in optB88-vdW and 0.16 (18%) in RPBE. On average rev-vdW-DF2 put the 7 from the gas 0.56 eV (77%) too low, the 5 splittings on the surface 0.29 eV (31%) too low and the 3 recombinations 0.28 eV (22%) too high. In rev-vdW-DF2, 29 differences between them of over 0.2 eV (0.87 on average) were 58% off, and 86% had the right sign. So rev-vdW-DF2 missed our pass mark (0.2 eV and 25%, with differences under 50% off and 85% right in sign). RPBE met it. Trends between faces are barely tested. No measured case had a halogen, a precursor or a large ligand, or was on Mo or a silicide.", "In all 26 whole reactions that were checked against tabulated enthalpies (of metal halides, carbonyls and RuO₄), all four methods put the way from the gaseous precursor to the film too far uphill, by a mean 1.6 to 1.9 eV a molecule (47% to 57% of the mean size). Their spread doesn't show this error, and how it's shared among the steps is unknown.", "That check is of clean faces. Among spectators only two values were checked, water's binding among O on Ru and CO's barrier to burning among O on Rh (with 0.44 of a layer, against the measured 0.5), and the mean absolute error was 0.18 eV (20% of the mean size) in rev-vdW-DF2, 0.33 (37%) in r²SCAN+rVV10, 0.18 (21%) in optB88-vdW and 0.27 (30%) in RPBE. These are too few for a pass.", "A lower arrangement may exist. A fragment that is no step's reactant has seldom had such a start.", "Of 161 random states and tops on covered faces, a search twice as long from another seed found one lower by over 0.1 eV for 29 (18%), by 1.12 eV at most, and only a higher one for 25. It found one for 1 of the 2 that had none.", "In 14 random cases with no spin in the narrower cells, VASP's r²SCAN+rVV10 gave the saddles' heights over their two ends within 0.008 eV of this program's on average (1.0% of their mean size), and 0.04 eV at worst."], "outcome": "The top is a saddle that was converged on DFT's forces, with a negative curvature along its mode. DFT relaxations from its two sides gave the structures before and after it. Those could stop at 0.05 eV/Å, so either may be a shelf and no true minimum.", "top_above_the_reactants_eV": {"covered": {"rev-vdW-DF2": 0.07, "r²SCAN+rVV10": 0.1, "optB88-vdW": 0.09, "RPBE": -0.02, "range": "0.12 eV, of values near zero (0.03 eV without RPBE)"}}, "top_above_the_free_molecule_eV": {"covered": {"rev-vdW-DF2": -4.43, "r²SCAN+rVV10": -4.74, "optB88-vdW": -4.53, "RPBE": -3.28, "range": "1.46 eV, 34% of their mean size (0.31 eV without RPBE)", "signs": "agree"}, "clean": {"rev-vdW-DF2": -3.25, "r²SCAN+rVV10": -3.66, "optB88-vdW": -3.34, "RPBE": -1.61}}, "rise_of_the_top_from_the_clean_face_eV": {"rev-vdW-DF2": -1.18, "r²SCAN+rVV10": -1.07, "optB88-vdW": -1.19, "RPBE": -1.67, "range": "0.60 eV, 47% of their mean size (0.12 eV without RPBE)", "signs": "agree"}, "rates": {"about": "By transition-state theory, at kT/h over the highest in free energy of the top and the two sides, with no tunnelling, diffusion or count of equivalent paths. Where two fragments meet, a constant is per site, and is to be multiplied by both coverages. The adsorbate's atoms vibrate harmonically on a rigid slab, with imaginary modes and those under 50 cm⁻¹ raised to that, which understates the entropy of what is loosely bound. They leave out the layer's own vibrations and the entropy of its arrangements. The products apart have no energy here, so no rise to them is counted.", "°C": [200, 300, 400], "forward": {"rev-vdW-DF2_zero_point_change_to_the_top_eV": -0.01, "rev-vdW-DF2_prefactor_over_the_top_at_300_°C_per_s": "3.3e+12", "log10_rate_constant_per_s": {"rev-vdW-DF2": [11.9, 12.0, 12.1], "r²SCAN+rVV10": [11.6, 11.7, 11.9], "optB88-vdW": [11.7, 11.8, 12.0], "RPBE": [12.8, 12.8, 12.7], "range": [1.2, 1.1, 0.8], "range_without_RPBE": [0.3, 0.3, 0.2]}}, "from_the_gas": {"about": "Of an ideal gas that is trapped at every collision, and then either leaves or takes this step, on 15 sites a nm².", "collisions_per_site_and_s_at_10_Pa": [4600.0, 4100.0, 3800.0], "log10_chance_per_collision": {"rev-vdW-DF2": [0.0, 0.0, 0.0], "r²SCAN+rVV10": [0.0, 0.0, 0.0], "optB88-vdW": [0.0, 0.0, 0.0], "RPBE": [0.0, 0.0, 0.0], "range": [0.0, 0.0, 0.0], "range_without_RPBE": [0.0, 0.0, 0.0]}}}, "in_rev-vdW-DF2": {"apart": {"RhCl(PF3)2*": "Rh to 4 Al; Cl to 1 Al"}, "along_the_path": {"before": {"eV_against_the_top_on_the_structures_mesh": -0.02, "parting_Rh1–Cl2_Å": 2.75, "bonded": "Rh to 4 Al; Cl to 1 Al"}, "top": {"eV_against_the_top_on_the_structures_mesh": 0.0, "parting_Rh1–Cl2_Å": 3.1, "bonded": "Rh to 4 Al; Cl to 1 Al"}, "after": {"eV_against_the_top_on_the_structures_mesh": -0.42, "parting_Rh1–Cl2_Å": 5.05, "bonded": "Rh to 4 Al; Cl to 1 Al"}}, "at_the_top": {"bonds_to_the_slab_Å": {"Rh1–Al(l)": [2.48, 2.6, 2.62, 2.97], "Cl2–Al(l)": [2.21]}, "own_bonds_Å": {"Rh1–P4": 2.21, "F3–P4": 1.58, "P4–F5": 1.6, "P4–F6": 1.58, "Rh1–P8": 2.22, "F7–P8": 1.58, "P8–F9": 1.59, "P8–F10": 1.58}, "bader_charge_e": -2.29, "bader_charges_e": {"Rh1": -1.35, "Cl2": -0.8, "F3": -0.8, "P4": 2.35, "F5": -0.83, "F6": -0.79, "F7": -0.8, "P8": 2.35, "F9": -0.82, "F10": -0.79}, "work_function_eV": {"the_layer_alone": 4.57, "with_it": 4.9}, "wavenumbers_cm-1": "56i 20 26 31 33 41 56 70 81 90 117 162 172 198 206 249 259 268 332 344 347 351 474 485 763 773 793 805 814 840", "structure_Å": "Rh1 0.00 0.00 3.62; Cl2 -0.68 3.00 4.01; F3 2.34 1.31 5.55; P4 1.78 -0.04 4.94; F5 3.17 -0.64 4.45; F6 1.71 -0.87 6.29; F7 -2.83 0.16 5.36; P8 -1.59 -0.75 4.97; F9 -2.41 -2.08 4.64; F10 -1.19 -1.17 6.45; Al(l) -1.95 -0.16 1.88; Al(l) 1.78 0.72 1.87; Al(l) -0.56 2.35 1.90; Al(l) 0.48 -1.71 1.90"}}, "doubts": ["Some of these results are doubtful; see the notes after them."], "notes_on_the_results": {"doubts": ["RhCl(PF3)2* moves an atom of the slab or the layer by 1.25 Å, so it doesn't simply lie on the face as that was cut.", "In rev-vdW-DF2 1 of 4 starts of RhCl(PF3)2* didn't stay as they were. The lowest of those became Rh(PF3)2* + Cl*, 0.00 eV above the given state, which may be short-lived.", "On PET-MAD 82 of 112 starts of RhCl(PF3)2* broke up, so it may split as it lands. Its state is only the lowest that stayed whole.", "The top moves an atom of the slab or the layer by 1.19 Å, so it doesn't simply lie on the face as that was cut."]}, "run_times": ["a search for a fragment's layers with the learned potential PET-MAD (131 atoms): 1,475 s on 16 vCPUs (Intel Xeon).", "anneals by molecular dynamics, and relaxations with a learned potential, and not DFT (118 atoms): 59 s on one shared H100.", "relaxations with a learned potential, and not DFT (118 atoms): 1 s on one shared H100.", "rev-vdW-DF2 relaxation of a slab in our DFT code, 5 runs (118 atoms): 87 to 360 s each on 16 vCPUs (AMD EPYC, Intel Xeon).", "rev-vdW-DF2 single point on a slab in our DFT code, with a search for lower electronic states, 4 runs (118 to 128 atoms): 148 to 2,865 s each on 16 vCPUs (Intel Xeon).", "a search for a fragment's poses with the learned potential PET-MAD (128 atoms): 2,918 s on 16 vCPUs (AMD EPYC).", "a search for a step's saddles with the learned potential PET-MAD (128 atoms): 1,033 s on 16 vCPUs (AMD EPYC).", "rev-vdW-DF2 search for a saddle and its ends in our DFT code, with the learned potential PET-MAD choosing the steps (128 atoms): 4,258 s on 16 vCPUs (AMD EPYC).", "r²SCAN+rVV10 single point on a slab in our DFT code, with a search for lower electronic states, 2 runs (118 to 128 atoms): 476 to 591 s each on 16 vCPUs (AMD EPYC, Intel Xeon).", "optB88-vdW single point on a slab in our DFT code, with a search for lower electronic states, 2 runs (118 to 128 atoms): 115 to 266 s each on 16 vCPUs (AMD EPYC, Intel Xeon).", "RPBE single point on a slab in our DFT code, with a search for lower electronic states, 2 runs (118 to 128 atoms): 78 to 132 s each on 16 vCPUs (AMD EPYC, Intel Xeon).", "rev-vdW-DF2 force constants of an adsorbate by finite differences in our DFT code, 2 runs (128 atoms): 1,246 to 1,761 s each on 16 vCPUs (AMD EPYC, Intel Xeon)."]}